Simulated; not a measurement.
{"formula": "Eu3Ni13B2", "space_group": "P6/mmm", "property": "Bader charges", "method": {"name": "r²SCAN, with Bader's analysis of the density", "program": "our DFT code", "known_error": "In our tests on over 100 crystals, our DFT code's and VASP's mean charges of an element differed by 0.01 e in the median, and by about 0.3 e at most, in perchlorates, where our DFT code's match a calculation with all the electrons."}, "notes": ["A Bader charge is not an oxidation state: in a salt it's usually smaller, and in an alloy it also counts how the atoms share the space.", "Our own script averages the atoms' charges, and gives any maximum of the density on a bond between two like atoms of a non-metal or metalloid to those atoms.", "Electrons between the atoms, as in an electride, count as an atom's unless the density has a maximum there.", "The remaining notes are on the crystal's structure and ground state.", "r²SCAN puts Eu's filled 4f levels too high, which narrows the gap of a compound of divalent Eu or closes it, and its volume can be 5% too small. It also binds trivalent Eu too weakly, by about 0.6 eV for each Eu atom beyond its usual error, in our test against measurement.", "r²SCAN can give a metal moments that are too large, or that the real one lacks, and can choose the wrong order."], "structure": {"cell": {"a": 5.007, "c": 10.714}, "sites": [["Eu", "1a", 0, 0, 0], ["Eu", "2e", 0, 0, 0.3259], ["Ni", "3g", 0.5, 0, 0.5], ["Ni", "4h", "1/3", "2/3", 0.3194], ["Ni", "6i", 0.5, 0, 0.132], ["B", "2c", "1/3", "2/3", 0]], "relaxed_in": "r²SCAN", "starting_structure": "a calculated one from the Open Quantum Materials Database"}, "values": {"mean_charges_e": {"Eu": 1.32, "Ni": -0.26, "B": -0.31}, "mean_basin_volumes_Å3": {"Eu": 16.8, "Ni": 12.8, "B": 7.7}}, "ground_state": {"method": "r²SCAN", "program": "our DFT code", "energy_above_hull_meV_per_atom": 3, "magnetic_order": "ferrimagnetic"}, "run_times": {"this_property": ["Our DFT code, r²SCAN single point with Bader charges (18 atoms, 500 k-points, spin-polarised): 81 s on 16 vCPUs (AMD EPYC)."]}}